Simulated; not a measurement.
{"formula": "Ca4YMg5", "space_group": "P4/mmm", "property": "electric field gradients and quadrupole couplings", "method": {"name": "r²SCAN", "program": "dft", "known_error": "In our tests on 74 crystals, none a known magnet or with a U, 83 quadrupole couplings lay typically 10% from the measured ones, but small ones can be far off, and in four salts with nearly degenerate d orbitals Fe's Mössbauer splittings were mostly 1.6 to 3 times too large."}, "notes": ["The gradients are for atoms at rest. Vzz is the tensor's principal value of largest size. A coupling is the size of eQVzz/h, for the isotope's tabulated quadrupole moment Q (Stone, IAEA, INDC(NDS)-0833, 2021). A site's number counts its element's sites in the structure's order.", "The gradients are those of the magnetic state, whose order, uneven filling of the orbitals or slight distortion can give a site a gradient or an asymmetry that the structure's symmetry forbids. Where it makes a site's atoms differ, the largest is given. An NQR line leaves out the hyperfine field of that order, which would split it."], "caution": "Some of these results are doubtful; see the notes after them.", "values": {"sites": {"Ca1": {"Vzz_1e21_V_per_m2": -0.52, "asymmetry": 0.0, "isotope": "43Ca", "quadrupole_coupling_size_MHz": 0.509, "highest_NQR_line_MHz": 0.109}, "Ca2": {"Vzz_1e21_V_per_m2": -0.09, "asymmetry": 0.0, "isotope": "43Ca", "quadrupole_coupling_size_MHz": 0.087, "highest_NQR_line_MHz": 0.019}, "Y": {"Vzz_1e21_V_per_m2": 2.91, "asymmetry": 0.0}, "Mg1": {"Vzz_1e21_V_per_m2": -0.03}, "Mg2": {"Vzz_1e21_V_per_m2": 0.12, "asymmetry": 0.0, "Vzz_axis": "along c (towards a neighbouring Mg)", "isotope": "25Mg", "quadrupole_coupling_size_MHz": 0.585, "highest_NQR_line_MHz": 0.176}, "Mg3": {"Vzz_1e21_V_per_m2": -0.12, "asymmetry": 0.0, "Vzz_axis": "along c", "isotope": "25Mg", "quadrupole_coupling_size_MHz": 0.57, "highest_NQR_line_MHz": 0.171}}}, "structure": {"cell": {"a": 3.908, "c": 20.017}, "sites": [["Ca", "2g", 0, 0, 0.194], ["Ca", "2g", 0, 0, 0.3982], ["Y", "1a", 0, 0, 0], ["Mg", "1d", 0.5, 0.5, 0.5], ["Mg", "2h", 0.5, 0.5, 0.0916], ["Mg", "2h", 0.5, 0.5, 0.2968]], "relaxed_in": "r²SCAN", "starting_structure": "a calculated one from the Alexandria database"}, "ground_state": {"method": "r²SCAN", "program": "dft", "energy_above_hull_meV_per_atom": 17, "magnetic_order": "ferromagnetic", "kind_of_order_is_decided_in_this_method": false}, "notes_on_the_results": {"notes": ["At Ca1, Ca2 and Y, a coarser mesh of k-points may change the gradient by up to a quarter, or by 0.04 × 10²¹ V/m² where it is small.", "At Mg1 the asymmetry comes out as 0.00, with Vzz along c, and 25Mg's coupling and highest NQR line as 0.143 and 0.043 MHz. Only Vzz is given as a value, and it shows only that the gradient is near zero, since in a metal so small a one may be mostly the k-mesh's noise.", "The remaining notes are on the crystal's structure and ground state.", "The magnetic order is undecided, since the lowest states are too close to rank with confidence. DFT often gives a metal weak moments that the real one lacks, so this one's may not be real."]}, "run_times": {"this_property": ["r²SCAN single point with electric field gradients, 2 runs (10 atoms, spin-polarised): 30 s (676 k-points) and 63 s (1,350 k-points) on 16 vCPUs (AMD EPYC)."]}}